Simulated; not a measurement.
{"formula": "AgCoO2", "space_group": "P6_3/mmc", "property": "electronic permittivity and Born charges", "method": {"name": "HSE06 perturbation theory, with the ions held, on the structure from r²SCAN+U (U = 2.3 eV on Co)", "program": "dft", "known_error": "In our tests of HSE06 on 19 crystals without moments, the electronic permittivity was typically 2% from the measured one, and at worst 35% too low."}, "notes": ["The indices and the reflectance, at normal incidence, hold well below the gap and above the vibrations, and the polarisability is by Clausius and Mossotti's relation. A single permittivity is a mean over directions, and the single index and the reflectance follow from the mean electronic permittivity. The principal indices are listed lowest first, and the birefringence is their spread.", "Tensors have x along a and y in the plane of a and b, and a Born tensor is that of the atom at its site's listed position, with a row for each direction of the field.", "The structure's stability wasn't tested in HSE06.", "The remaining notes are on the crystal's structure and ground state.", "r²SCAN+U puts Cu's and Ag's filled d levels too high, so such a compound's gap is typically 0.8 to 1.5 eV too narrow, and can close."], "structure": {"cell": {"a": 2.867, "c": 12.254}, "sites": [["Ag", "2c", "1/3", "2/3", 0.25], ["Co", "2a", 0, 0, 0], ["O", "4f", "1/3", "2/3", 0.0784]], "relaxed_in": "r²SCAN+U (U = 2.3 eV on Co)", "starting_structure": "a calculated one from the Materials Project"}, "values": {"electronic_permittivity": 7.15, "refractive_index": 2.67, "principal_refractive_indices": [2.535, 2.74, 2.74], "birefringence": 0.205, "reflectance_below_the_gap": 0.207, "electronic_polarisability_Å3_per_formula_unit": 7.0, "electronic_permittivity_tensor": [[7.51, 0, 0], [0, 7.51, 0], [0, 0, 6.43]], "born_charges_e": [{"site": "Ag", "mean": 1.22, "tensor": [[0.79, 0, 0], [0, 0.79, 0], [0, 0, 2.06]]}, {"site": "Co", "mean": 2.44, "tensor": [[3.16, 0, 0], [0, 3.16, 0], [0, 0, 1.0]]}, {"site": "O", "mean": -1.83, "tensor": [[-1.98, 0, 0], [0, -1.98, 0], [0, 0, -1.53]]}]}, "ground_state": {"method": "r²SCAN+U", "program": "dft", "energy_above_hull_meV_per_atom": 0, "magnetic_order": "none"}, "run_times": {"this_property": ["HSE06 single point (8 atoms, 72 k-points): 24 s on 16 vCPUs (AMD EPYC).", "HSE06 DFPT permittivity and Born charges with their ground state (8 atoms, 72 k-points, 72-point k-mesh for the field's response in a reduced basis, 25-point k-mesh for the exact exchange in that response): 5.5 min on 16 vCPUs (AMD EPYC).", "Together these used 94 vCPU-minutes."]}}